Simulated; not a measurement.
{"formula": "KSc(SeO3)2", "space_group": "Pnma", "property": "spin–orbit splittings at the band edges", "method": {"name": "r²SCAN with spin–orbit coupling", "program": "dft", "known_error": "In our tests on 11 semiconductors with no atom heavier than tellurium, r²SCAN's split-off energies were typically 5% under the measured ones (in Carrier and Wei, arXiv:cond-mat/0403409), while its gaps are usually too narrow, and its spin splittings have had only one test against measurement (Sakano et al., arXiv:1205.3005)."}, "notes": ["The bands, and so the gap, were made self-consistent with spin–orbit coupling, with no atom moved.", "The crystal has an inversion, which with time reversal keeps every level twofold, so no band's spins are split.", "Coordinates of k are in the reciprocal axes of the conventional cell.", "The remaining notes are on the crystal's structure and ground state.", "The gap in r²SCAN is typically 20 to 30% too narrow, by our tests."], "structure": {"cell": {"a": 13.2, "b": 5.569, "c": 8.31}, "sites": [["K", "4c", 0.1261, 0.25, 0.0077], ["Sc", "4c", 0.3989, 0.25, 0.1993], ["Se", "4c", 0.2043, 0.25, 0.4917], ["Se", "4c", 0.4357, 0.25, 0.7886], ["O", "4c", 0.3278, 0.25, 0.4301], ["O", "4c", 0.4739, 0.25, 0.9821], ["O", "8d", -0.0016, 0.5142, 0.2104], ["O", "8d", 0.2062, 0.0122, 0.6201]], "relaxed_in": "r²SCAN", "starting_structure": "a calculated one from the Materials Cloud three-dimensional crystals database, as copied in the data set Massive Atomic Diversity"}, "values": {"r²SCAN_gap_without_the_coupling_eV": 4.3, "r²SCAN_gap_with_the_coupling_eV": 4.3, "valence_top_at": "Γ", "conduction_bottom_at": "near k = (0, 0, 0.42)", "valence_spin_splitting_meV": 0, "valence_spin_splitting_coefficient_α_eV_Å": 0, "conduction_spin_splitting_meV": 0, "conduction_spin_splitting_coefficient_α_eV_Å": 0}, "measured": ["Measured: optical gap 5.4 eV (298 K, UV-vis diffuse reflectance)."], "ground_state": {"method": "r²SCAN", "program": "dft", "energy_above_hull_meV_per_atom": 0, "magnetic_order": "none"}, "notes_on_the_results": {"notes": ["Without the coupling, neither edge is a threefold level that lies clear of the other bands, so no split-off energy is given."]}, "run_times": {"this_property": ["r²SCAN+SOC single point with band energies (40 atoms, 16 k-points, with a search for the band edges over many further k-points): 39 s on 16 vCPUs (AMD EPYC)."]}}